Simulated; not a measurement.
{"formula": "TlBr2Cl", "space_group": "Pnna", "property": "effective masses", "method": {"name": "r²SCAN+rVV10 without spin–orbit coupling or phonons, as the bare bands' conductivity masses, averaged over each edge's carriers at 300 K", "program": "The DFT code and BoltzTraP2 26.3.1", "known_error": "We have no test on bands as narrow as its holes', whose masses depend strongly on the functional, and whose real carriers often hop as small polarons, while in our tests the electrons' masses of 12 semiconductors were 8% off HSE06's."}, "notes": ["A carrier's mass is the harmonic mean over directions.", "The distance to the next band is the least at one k-point, among the states within 0.1 eV of the edge.", "Spin–orbit coupling on its heavy atoms can change the masses markedly.", "Coordinates of k are in the reciprocal axes of the conventional cell.", "The remaining notes are on the crystal's structure and ground state.", "The gap of a halide in r²SCAN+rVV10 is typically 25 to 35% too narrow, by our tests."], "structure": {"cell": {"a": 6.679, "b": 6.23, "c": 11.472}, "sites": [["Tl", "4c", 0.25, 0, 0.0956], ["Br", "8e", 0.0753, 0.2498, 0.9142], ["Cl", "4d", 0.0712, 0.25, 0.25]], "relaxed_in": "r²SCAN+rVV10", "starting_structure": "a calculated one from the Alexandria database"}, "values": {"electron_mass_mₑ": 0.6, "electron_masses_by_direction_mₑ": {"along b": 0.55, "along c": 0.63, "along a": 0.64}, "electron_density_of_states_mass_mₑ": 0.86, "effective_density_of_conduction_states_at_300_K_per_cm3": 2e+19, "conduction_bottom_at": "Γ", "distance_to_the_next_conduction_band_eV": 0.0, "hole_mass_mₑ": 3.9, "hole_masses_by_direction_mₑ": {"along b": 2.8, "along a": 4.5, "along c": 5.2}, "hole_density_of_states_mass_mₑ": 5.2, "effective_density_of_valence_states_at_300_K_per_cm3": 3e+20, "valence_top_at": "near k = (0.26, 0, 0)", "distance_to_the_next_valence_band_eV": 0.0}, "ground_state": {"method": "r²SCAN+rVV10", "program": "dft", "energy_above_hull_meV_per_atom": 11, "magnetic_order": "none"}, "notes_on_the_results": {"notes": ["Two bands meet at the conduction bottom, to within 5 meV."]}, "run_times": {"this_property": ["r²SCAN+rVV10 single point with band energies, 6 runs (16 atoms, 24 k-points): from 9 s (bands at 30 k-points) to 35 s (bands at 320 k-points) on 16 vCPUs, summing to 2.0 min.", "r²SCAN+rVV10 single point with band energies (16 atoms, 24 k-points, bands at 1 k-point): 10 s on 4 vCPUs (Intel Xeon).", "BoltzTraP2, band interpolation and Boltzmann transport (16 atoms, 11 bands, 474 irreducible k-points): 13 s on 4 vCPUs (AMD EPYC).", "Together these used 34 vCPU-minutes."]}}